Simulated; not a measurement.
{"formula": "Rb2Cu(SO4)2·6H2O", "space_group": "P2_1/c", "property": "magnetic ground state among collinear orders", "method": {"name": "r²SCAN+U (U = 3 eV on Cu)", "program": "dft", "known_error": "It can choose the wrong order, or give one to a crystal that really has none, and on three antiferromagnets of divalent Cu in our tests, r²SCAN with a U made the strongest coupling 1.3 to 1.9 times the measured one. Its competing phases and elements may have used any of our builds. Put on one zero, their energies agreed within 0.13 meV per atom in nine of ten, but about one magnetic run in fifty ended in another state."}, "notes": ["The moments are spins alone, and a site's is that within a sphere whose radius is about 0.4 of its atom's shortest bond.", "In our tests on ten oxides and oxychlorides of divalent Cu, the gap in r²SCAN with a U missed measured ones by 0.4 eV on average, and was from 1.0 too narrow to 0.4 too wide."], "caution": "Some of these results are doubtful; see the notes after them.", "values": {"magnetic_order": "ferromagnetic", "kind_of_order_is_decided_in_this_method": false, "net_moment_μB_per_formula_unit": 1.0, "magnetisation_T": 0.034, "site_moments_μB": {"Cu": 0.78}}, "structure": {"cell": {"a": 6.218, "b": 12.291, "c": 9.214, "beta": 105.06}, "sites": [["Rb", "4e", 0.3478, 0.1504, 0.619], ["Cu", "2a", 0, 0, 0], ["H", "4e", 0.0088, 0.6907, 0.6687], ["H", "4e", 0.0839, 0.1253, 0.2317], ["H", "4e", 0.0768, 0.6004, 0.7905], ["H", "4e", 0.3106, 0.6397, 0.5331], ["H", "4e", 0.3148, 0.0924, 0.1987], ["H", "4e", 0.326, 0.5596, 0.4026], ["S", "4e", 0.2735, 0.6382, 0.11], ["O", "4e", 0.0253, 0.1161, 0.8077], ["O", "4e", 0.0548, 0.6697, 0.1348], ["O", "4e", 0.1592, 0.1134, 0.1517], ["O", "4e", 0.2416, 0.5729, 0.9718], ["O", "4e", 0.2868, 0.5633, 0.4997], ["O", "4e", 0.4, 0.5717, 0.2397], ["O", "4e", 0.405, 0.7374, 0.1001]], "relaxed_in": "r²SCAN+U (U = 3 eV on Cu)", "starting_structure": "a measured one from the Crystallography Open Database"}, "ground_state": {"method": "r²SCAN+U", "program": "dft", "energy_above_hull_meV_per_atom": 0}, "notes_on_the_results": {"notes": ["The lowest orders that were compared lie within 1 meV per magnetic atom of each other, so in this method the crystal would order only below about 10 K, if at all, unless other pairs of spins couple more strongly.", "The magnetic order is undecided, since the lowest states are too close to rank with confidence. One of them has opposed spins and no net moment, and the values are for another.", "This is the lowest state found from seven collinear starts. With the full k-points, and relaxed only where that promised a gain, the best other state, in which the share of Cu–Cu pairs that are opposed is none at 6.22 Å and all at 7.68 Å, lies within 0.1 meV per Cu of it.", "The electrons with a U may settle in several states, and this is the lowest that a search found in this cell."]}}